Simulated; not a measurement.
{"formula": "LaNiC", "space_group": "P4_2/mmc", "property": "electric field gradients and quadrupole couplings", "method": {"name": "r²SCAN", "program": "our DFT code", "known_error": "In our tests on 74 crystals, 83 quadrupole couplings of various elements lay typically 10% from the measured ones, and within 25% four times in five, though small ones can be far off."}, "notes": ["The gradients are for atoms at rest. Vzz is the tensor's principal value of largest size. A coupling is the size of eQVzz/h, for the isotope's tabulated quadrupole moment Q (Stone, IAEA, INDC(NDS)-0833, 2021).", "The gradient at Ni is less sure than the known error says. In our repeats of gradients over 0.3 × 10²¹ V/m² that passed our other checks, our DFT code's and VASP's sizes differed by over a quarter at 17 of 48 sites of Ni and 12 of 44 of Ir, against 4% of all others."], "caution": "Some of these results are doubtful; see the notes after them.", "values": {"sites": {"La": {"Vzz_1e21_V_per_m2": -15.0, "asymmetry": 0.0, "Vzz_axis": "along c", "isotope": "139La", "quadrupole_coupling_size_MHz": 74.7, "highest_NQR_line_MHz": 16.0}, "Ni": {"Vzz_1e21_V_per_m2": -4.89, "asymmetry": 0.41, "isotope": "61Ni", "quadrupole_coupling_size_MHz": 19.2, "highest_NQR_line_MHz": 9.84}, "C": {"Vzz_1e21_V_per_m2": -2.46, "asymmetry": 0.07}}}, "structure": {"cell": {"a": 3.679, "c": 7.662}, "sites": [["La", "2e", 0, 0, 0.25], ["Ni", "2b", 0.5, 0.5, 0], ["C", "2c", 0, 0.5, 0]], "relaxed_in": "r²SCAN", "starting_structure": "a guess, made by putting other elements into a known structure and scaling its cell"}, "ground_state": {"method": "r²SCAN", "program": "our DFT code", "energy_above_hull_meV_per_atom": 0, "magnetic_order": "none"}, "notes_on_the_results": {"notes": ["At Ni and C, a coarser mesh of k-points may change the gradient by up to a quarter, or by 0.04 × 10²¹ V/m² where it is small."]}, "run_times": {"this_property": ["Our DFT code, r²SCAN single point with electric field gradients (6 atoms, 3,872 k-points): 11 s on 16 vCPUs (AMD EPYC).", "Our DFT code, r²SCAN single point with electric field gradients (6 atoms, 1,728 k-points): 19 s on 4 vCPUs (AMD EPYC).", "Together these used 4.2 vCPU-minutes."]}}